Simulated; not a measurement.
{"material": "amorphous SiO₂/largely crystalline HfO₂ with an oxide layer of 75% Ge and 25% Nb", "family": "dipole layers between amorphous silica and largely crystalline hafnia", "design": {"dopant": "Nb", "codopant": "Ge", "share": 75}, "added_cations_1e14_per_cm2": {"Ge": 5.44, "Nb": 1.81}, "method": "Learned potentials made this structure. NEP89 quenched the two films, and PET-MAD relaxed them, and then, with every mass set to 25 u, melted the middle of the stack at 5000 K, held it at 3200 K for 4.5 ps, cooled it to 1400 K in 9 ps and then to 100 K, and relaxed it. r²SCAN at 500 eV (PAW, Γ point, dipole correction) then relaxed it for up to 12 steps, towards 0.12 eV/Å. Atoms tagged 0 stayed where the potentials put them, and those tagged 2 moved as one body. The undoped stacks' and crystalline oxides' values were calculated beforehand in the DFT code, with the same PAW files. A threshold shift is the vacuum step of a blank, which is the same stack with a layer of HfO₂, less this stack's.", "check_against_measurements": "This method missed its check: for six elements, differences between mean shifts were 0.32 V off, where 0.25 was allowed and predicting no change gives 0.44. That supports a large change's direction, and not its size. The other quantities are unchecked. No measured shift was compared for Ge. No measured shift was compared for Nb.", "limits": "There is no silicon channel, gate metal or fixed charge, and the layer was put at the interface by hand. The potentials have no explicit long-range electrostatics. PET-MAD's energies favour large dipoles more than r²SCAN's do, so it probably exaggerates differences between layers. The slab's free faces can set its gap. The melt's height is fixed by an assumed volume for each oxide, which the added thickness mostly repeats.", "note": "This is one small glass. Its step scatters from glass to glass by 0.6 to 1.2 V, depending on the layer, so only the mean of many is a prediction. A state's shares are as the DFT code divides it among the atoms, and another division would give other shares.", "zero_of_the_shifts": "The blank only adds HfO₂ to HfO₂, which should shift nothing, yet its vacuum step lies 0.26 ± 0.05 V from that of the stack with no layer, for an unknown cause. So the zero of these shifts is unsure by about that much, and those from the blank were mostly more negative than the measured ones. This layer's mean shift is negative from the blank and positive from the stack with no layer, so the calculation doesn't show which way it moves a threshold.", "threshold_shift_of_all_cells_V": {"mean": -0.084, "standard_error": 0.078, "cells": 128, "mean_from_the_stack_with_no_layer": 0.18}, "r2SCAN": {"vacuum_step_hafnia_less_silica_eV": -2.257, "slab_gap_eV": 4.104, "highest_filled_state_shares": {"Si": 0.02, "O": 0.94, "Hf": 0.0, "Nb": 0.02, "Ge": 0.01}, "lowest_empty_state_shares": {"Si": 0.01, "O": 0.4, "Hf": 0.09, "Nb": 0.38, "Ge": 0.11}, "threshold_shift_V": 0.714, "largest_force_left_eV_per_angstrom": 0.086, "dopants": {"Ge": {"effective_coordination_number": 4.08, "oxygen_bond_angstrom": 1.768, "share_of_its_oxygens_on_Si": 0.14, "share_of_its_oxygens_on_Hf": 0.48}, "Nb": {"effective_coordination_number": 4.83, "oxygen_bond_angstrom": 1.921, "share_of_its_oxygens_on_Si": 0.09, "share_of_its_oxygens_on_Hf": 0.45}}, "Si_O_Si_bridges": 46, "oxygens_on_one_Si": 4, "O_O_bonds": 0}, "structure_from_the_learned_potentials": {"cell_angstrom": [10.5, 10.5, 29.0], "elements": "Si O Si Si Si O O O O Si O O Si O O O O O Si O O Si O O Si Si O Si O Si O O O O Si O O Si O Si O O O Si Si O Si Si Si O Si O O O Si O O O O O O O O Si O O O O O Si O O Hf O Hf O O O O O O Hf O O O Hf Hf O Hf O O Hf Hf Hf O O Hf O Hf O O Hf Hf Hf O Hf O O O Hf O O Hf Hf Hf O O O O O O Hf O O Hf O O O O O O O O O O Hf O O Hf Hf O O O O O O Nb O O Ge Ge O O O Ge O O O Ge O Ge Nb O O O O Ge O O", "tags": "0000100111000100000111001101100111011011100001101100001110011011110010002212121222122121222221112111211221222211221221211221112222211111121111111111111111111111111111111", "positions_angstrom": [[8.664, 9.329, 6.097], [10.185, 8.838, 6.036], [7.684, 6.596, 5.95], [7.259, 2.282, 8.376], [7.722, 8.67, 11.367], [2.057, 10.131, 6.018], [5.978, 1.662, 7.582], [2.586, 5.503, 11.104], [4.293, 7.096, 12.279], [2.789, 2.379, 8.94], [9.453, 3.037, 5.103], [3.985, 9.291, 7.493], [4.941, 5.082, 6.123], [10.047, 10.306, 9.262], [10.035, 4.465, 7.352], [1.264, 8.725, 8.082], [8.048, 9.364, 7.617], [1.68, 3.224, 8.149], [7.469, 8.053, 8.417], [3.836, 10.479, 11.921], [3.651, 7.487, 9.677], [2.276, 10.14, 11.863], [6.226, 5.941, 5.607], [8.746, 0.332, 5.487], [5.244, 4.383, 9.075], [3.915, 6.384, 10.876], [8.416, 2.32, 7.261], [9.082, 0.646, 10.266], [4.147, 3.202, 9.204], [5.539, 1.998, 6.036], [4.389, 0.881, 5.766], [0.249, 6.105, 12.244], [0.114, 8.15, 10.696], [7.811, 1.328, 9.548], [3.386, 0.126, 6.808], [2.148, 2.066, 10.374], [0.445, 4.944, 9.795], [2.026, 5.938, 5.971], [8.518, 10.101, 11.377], [5.26, 10.178, 11.259], [6.729, 3.702, 8.989], [6.88, 1.986, 5.114], [7.811, 8.13, 5.349], [4.512, 8.522, 8.794], [0.859, 4.606, 8.266], [9.984, 1.818, 10.916], [0.97, 2.113, 11.477], [1.22, 8.806, 6.46], [1.049, 5.059, 11.308], [5.1, 5.396, 10.341], [9.922, 4.499, 5.723], [8.8, 5.603, 5.328], [1.813, 5.718, 7.572], [5.887, 7.891, 8.276], [10.123, 7.596, 12.187], [0.957, 3.62, 12.067], [8.468, 7.523, 12.206], [4.932, 5.23, 7.727], [3.539, 5.602, 5.505], [1.933, 9.869, 10.307], [1.387, 0.874, 12.461], [0.9, 5.006, 5.207], [4.98, 9.845, 9.712], [0.689, 9.184, 9.548], [7.927, 8.063, 9.9], [7.959, 1.884, 16.308], [4.967, 3.49, 5.812], [1.839, 7.519, 5.718], [4.362, 9.44, 14.247], [8.409, 1.913, 5.69], [7.998, 6.759, 7.565], [3.024, 1.074, 8.051], [6.292, 5.232, 22.371], [7.403, 3.482, 22.08], [4.716, 10.463, 19.8], [10.125, 10.48, 21.883], [1.41, 10.014, 18.392], [7.734, 1.733, 23.894], [5.663, 6.513, 18.06], [4.925, 1.729, 23.846], [10.124, 3.475, 21.879], [3.627, 10.479, 23.47], [5.75, 6.274, 15.314], [2.155, 10.478, 22.078], [7.405, 10.484, 22.081], [4.531, 10.442, 15.967], [1.04, 1.729, 22.36], [5.999, 5.21, 20.269], [1.042, 8.729, 22.362], [2.483, 8.73, 23.892], [2.482, 1.732, 23.886], [8.88, 3.479, 23.468], [1.042, 5.228, 22.361], [10.07, 3.611, 19.758], [9.981, 10.361, 15.412], [8.928, 8.812, 19.885], [6.292, 8.733, 22.369], [3.155, 5.313, 16.698], [9.818, 6.971, 19.766], [10.04, 2.801, 15.257], [4.876, 10.482, 21.886], [4.667, 6.944, 19.752], [2.107, 5.215, 18.428], [8.879, 10.482, 23.469], [7.736, 5.23, 23.897], [2.006, 1.764, 18.176], [10.177, 1.73, 23.839], [4.926, 5.231, 23.845], [2.154, 6.979, 22.079], [6.289, 1.732, 22.37], [7.481, 9.765, 13.866], [8.512, 7.048, 15.043], [3.628, 6.978, 23.471], [3.625, 3.479, 23.47], [10.193, 10.437, 19.602], [10.122, 6.978, 21.879], [4.926, 8.729, 23.842], [6.05, 8.707, 20.062], [2.483, 5.229, 23.891], [3.479, 8.842, 19.922], [5.991, 1.698, 20.173], [8.882, 6.98, 23.47], [7.736, 8.736, 23.896], [0.591, 1.74, 20.18], [4.563, 3.441, 19.759], [8.293, 0.321, 18.806], [4.874, 6.98, 21.886], [10.178, 5.228, 23.836], [4.874, 3.48, 21.887], [2.155, 3.481, 22.074], [10.178, 8.725, 23.838], [0.748, 7.098, 18.328], [3.509, 5.258, 19.949], [8.799, 5.24, 20.011], [3.132, 3.411, 18.364], [7.452, 8.892, 18.464], [0.808, 5.262, 20.232], [7.404, 6.983, 22.086], [7.017, 1.823, 18.222], [7.283, 5.136, 18.606], [3.032, 1.006, 16.676], [5.698, 0.165, 17.954], [5.845, 3.497, 18.224], [8.204, 7.009, 18.402], [3.385, 1.415, 19.705], [0.723, 3.709, 18.134], [8.8, 8.924, 14.844], [8.331, 3.133, 18.911], [0.812, 8.641, 20.31], [7.411, 5.758, 15.333], [1.978, 8.422, 18.916], [6.168, 8.887, 11.72], [7.827, 4.76, 16.692], [3.122, 7.092, 14.847], [3.53, 8.109, 13.51], [3.134, 7.15, 18.306], [8.055, 1.948, 13.513], [5.684, 1.192, 14.881], [6.706, 0.853, 13.522], [4.446, 8.636, 16.79], [9.735, 1.351, 16.233], [4.244, 6.771, 16.369], [2.115, 8.765, 12.704], [6.106, 0.938, 11.876], [10.457, 1.298, 17.787], [10.242, 8.475, 13.556], [8.336, 3.057, 14.83], [7.894, 9.134, 16.549], [7.671, 4.491, 14.127]]}, "structure_after_r2SCAN": {"cell_angstrom": [10.5, 10.5, 29.0], "elements": "Si O Si Si Si O O O O Si O O Si O O O O O Si O O Si O O Si Si O Si O Si O O O O Si O O Si O Si O O O Si Si O Si Si Si O Si O O O Si O O O O O O O O Si O O O O O Si O O Hf O Hf O O O O O O Hf O O O Hf Hf O Hf O O Hf Hf Hf O O Hf O Hf O O Hf Hf Hf O Hf O O O Hf O O Hf Hf Hf O O O O O O Hf O O Hf O O O O O O O O O O Hf O O Hf Hf O O O O O O Nb O O Ge Ge O O O Ge O O O Ge O Ge Nb O O O O Ge O O", "tags": "0000100111000100000111001101100111011011100001101100001110011011110010002212121222122121222221112111211221222211221221211221112222211111121111111111111111111111111111111", "positions_angstrom": [[8.664, 9.329, 6.097], [10.185, 8.838, 6.036], [7.684, 6.596, 5.95], [7.259, 2.282, 8.376], [7.772, 8.624, 11.383], [2.057, 10.131, 6.018], [5.978, 1.662, 7.582], [2.635, 5.474, 11.104], [4.405, 7.063, 12.224], [2.79, 2.377, 8.936], [9.453, 3.037, 5.103], [3.985, 9.291, 7.493], [4.941, 5.082, 6.123], [10.11, 10.282, 9.29], [10.035, 4.465, 7.352], [1.264, 8.725, 8.082], [8.048, 9.364, 7.617], [1.68, 3.224, 8.149], [7.469, 8.053, 8.417], [3.922, 10.523, 11.944], [3.655, 7.465, 9.658], [2.379, 10.079, 11.981], [6.226, 5.941, 5.607], [8.746, 0.332, 5.487], [5.251, 4.371, 9.061], [3.954, 6.361, 10.847], [8.416, 2.32, 7.261], [9.123, 0.628, 10.264], [4.149, 3.196, 9.207], [5.539, 1.998, 6.036], [4.389, 0.881, 5.766], [0.292, 6.015, 12.232], [0.118, 7.97, 10.537], [7.854, 1.328, 9.546], [3.386, 0.126, 6.808], [2.172, 1.982, 10.357], [0.473, 4.896, 9.807], [2.026, 5.938, 5.971], [8.567, 10.058, 11.368], [5.351, 10.166, 11.318], [6.738, 3.698, 8.983], [6.88, 1.986, 5.114], [7.811, 8.13, 5.349], [4.512, 8.522, 8.794], [0.859, 4.606, 8.266], [10.038, 1.768, 10.947], [1.036, 2.036, 11.496], [1.22, 8.806, 6.46], [1.113, 4.982, 11.304], [5.14, 5.38, 10.323], [9.922, 4.499, 5.723], [8.8, 5.603, 5.328], [1.813, 5.718, 7.572], [5.887, 7.891, 8.276], [10.164, 7.483, 12.04], [1.048, 3.551, 12.074], [8.52, 7.433, 12.172], [4.932, 5.23, 7.727], [3.539, 5.602, 5.505], [1.944, 9.715, 10.46], [1.467, 0.828, 12.509], [0.9, 5.006, 5.207], [5.029, 9.799, 9.773], [0.73, 9.135, 9.562], [7.914, 8.047, 9.903], [8.659, 1.657, 16.273], [4.967, 3.49, 5.812], [1.839, 7.519, 5.718], [4.762, 9.383, 14.231], [8.409, 1.913, 5.69], [7.998, 6.759, 7.565], [3.024, 1.074, 8.051], [7.047, 4.944, 22.342], [8.158, 3.194, 22.052], [5.443, 10.218, 19.783], [10.88, 10.191, 21.854], [2.137, 9.743, 18.375], [8.489, 1.445, 23.866], [6.442, 6.284, 18.043], [5.68, 1.441, 23.818], [10.879, 3.187, 21.85], [4.382, 10.191, 23.441], [6.511, 6.08, 15.257], [2.91, 10.19, 22.049], [8.16, 10.196, 22.052], [5.17, 10.248, 15.965], [1.795, 1.441, 22.331], [6.754, 4.935, 20.238], [1.797, 8.441, 22.333], [3.238, 8.442, 23.863], [3.238, 1.444, 23.857], [9.634, 3.191, 23.439], [1.797, 4.94, 22.332], [10.812, 3.338, 19.729], [10.55, 10.087, 15.372], [9.698, 8.523, 19.852], [7.048, 8.445, 22.34], [3.974, 5.048, 16.665], [10.593, 6.685, 19.731], [10.703, 2.501, 15.102], [5.631, 10.194, 21.858], [5.418, 6.681, 19.714], [2.878, 4.941, 18.351], [9.634, 10.193, 23.44], [8.491, 4.942, 23.868], [2.705, 1.517, 18.187], [10.932, 1.442, 23.81], [5.681, 4.942, 23.816], [2.909, 6.691, 22.05], [7.044, 1.444, 22.341], [7.818, 9.606, 13.915], [9.252, 6.883, 14.999], [4.383, 6.69, 23.442], [4.38, 3.191, 23.441], [10.921, 10.151, 19.566], [10.877, 6.69, 21.85], [5.681, 8.441, 23.813], [6.795, 8.438, 20.053], [3.238, 4.941, 23.862], [4.227, 8.575, 19.887], [6.748, 1.425, 20.159], [9.637, 6.691, 23.441], [8.491, 8.447, 23.867], [1.327, 1.456, 20.136], [5.317, 3.174, 19.728], [9.02, 0.031, 18.783], [5.63, 6.692, 21.857], [10.932, 4.939, 23.807], [5.63, 3.191, 21.858], [2.91, 3.193, 22.045], [10.933, 8.436, 23.809], [1.514, 6.82, 18.289], [4.266, 4.996, 19.886], [9.558, 4.964, 19.972], [3.88, 3.133, 18.34], [8.176, 8.582, 18.468], [1.568, 4.978, 20.199], [8.159, 6.695, 22.057], [7.754, 1.54, 18.192], [8.037, 4.867, 18.567], [3.665, 0.761, 16.672], [6.364, -0.042, 17.946], [6.596, 3.229, 18.199], [8.988, 6.737, 18.371], [4.116, 1.158, 19.708], [1.467, 3.438, 18.102], [9.25, 8.797, 14.794], [9.078, 2.86, 18.872], [1.58, 8.349, 20.285], [8.18, 5.562, 15.282], [2.73, 8.151, 18.875], [6.24, 8.865, 11.8], [8.57, 4.555, 16.645], [3.751, 6.952, 14.896], [3.855, 8.061, 13.56], [3.9, 6.899, 18.248], [8.524, 1.731, 13.447], [6.244, 1.098, 14.955], [7.112, 0.712, 13.502], [5.23, 8.406, 16.738], [10.426, 1.114, 16.166], [4.995, 6.564, 16.297], [2.377, 8.771, 12.945], [6.259, 0.881, 11.976], [11.174, 1.025, 17.707], [10.43, 8.507, 13.258], [8.987, 2.799, 14.742], [8.409, 8.902, 16.536], [8.444, 4.301, 14.076]]}, "run_times": ["melt and quench of 2 cells with the learned potential PET-MAD, 64 runs (169 atoms): 3,325 to 6,371 s each on 4 vCPUs (AMD EPYC, Intel Xeon).", "r²SCAN relaxation, 128 runs (169 atoms): 109 to 1,990 s each on 16 vCPUs (AMD EPYC, Intel Xeon).", "HSE06 single point, 4 runs (169 atoms): 419 to 728 s each on 16 vCPUs (AMD EPYC, Intel Xeon)."]}